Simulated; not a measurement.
{"formula": "Co5Rh", "space_group": "C2/m", "property": "relaxed structure and formation energy", "method": {"name": "r²SCAN", "program": "dft", "known_error": "On magnetic metals in our tests, it missed measured formation enthalpies by 0.08 eV per atom and volumes by 2% on average. Its competing phases and elements may have used any of our builds. Put on one zero, their energies agreed within 0.13 meV per atom in nine of ten, but about one magnetic run in fifty ended in another state."}, "notes": ["A learned potential took the relaxation's first steps, and DFT finished it. No distortion of lower symmetry was looked for, except any that an order of spins or orbitals brings, so the crystal may be unstable against one.", "The hull is built from a list of measured and predicted phases of these elements, in the same method. Most of those were relaxed by a learned potential and then loosely by DFT, which in a few left the potential's cell as it was.", "In our tests the cohesive energies of 22 transition metals missed by 0.4 eV per atom on average, and a compound carries its elements' errors in proportion.", "The states at the Fermi level are averaged over about 0.1 eV.", "A label such as Co1 counts that element's sites, in the structure's order.", "The formation energy is relative to ferromagnetic fcc Co (lower in r²SCAN than its usual form) and fcc Rh.", "r²SCAN puts the magnetic metals Cr, Fe and Co too low in energy beside many of their compounds, so one that has been made can seem unstable, most of all where that element is among its competing phases. In our tests, the formation energies of CoSb, Co₂P, Zr₂Co, HfCo₂, FeGe, FeSi and Cr₃Si lay about 0.1 to 0.2 eV per atom above measured ones, but those of Pt's alloys with Cr or Fe (CrPt₃, FePt, FePt₃ and Fe₃Pt) lay about as far below.", "The calculation leaves out spin–orbit coupling, which is strong on Rh, and can change or remove the moments, and with them the order and any gap.", "r²SCAN can give a metal moments that are too large, or that the real one lacks, and can choose the wrong order."], "values": {"formation_energy_eV_per_atom": -0.001, "energy_above_hull_meV_per_atom": 10, "cohesive_energy_eV_per_atom": 4.85, "band_gap_eV": 0.0, "states_at_fermi_level_per_eV_per_atom": 0.86, "unenhanced_sommerfeld_coefficient_mJ_per_K2_per_mol_of_atoms": 2.02, "density_g_per_cm3": 9.47, "volume_Å3_per_atom": 11.62, "magnetic_order": "ferromagnetic", "kind_of_order_is_decided_in_this_method": true, "net_moment_μB_per_formula_unit": 10.75, "dimensions_of_bonding": 3, "is_polar": false, "nearest_neighbours_Å": {"Co–Co": 2.36, "Co–Rh": 2.53}, "neighbours": {"Co1": "12 Co (8 at 2.44 to 2.49 and 4 at 2.83 to 2.84 Å) and 2 Rh at 2.88 Å", "Co2": "9 Co at 2.41 to 2.83 Å and 3 Rh (2 at 2.56 and 1 at 2.77 Å)", "Co3": "10 Co (6 at 2.36 to 2.44 and 4 at 2.74 to 2.84 Å) and 2 Rh at 2.53 Å", "Rh": "12 Co at 2.53 to 2.88 Å and 2 Rh at 2.83 Å"}, "lowest_mixture_of_other_formulas": [{"formula": "Co", "share_of_atoms": 0.639}, {"formula": "Co7Rh6", "space_group": "R-3m", "share_of_atoms": 0.361, "formation_energy_eV_per_atom": -0.029, "structure_is_from": "our own calculations"}], "energy_above_that_mixture_meV_per_atom": 10}, "structure": {"cell": {"a": 9.033, "b": 2.826, "c": 5.759, "beta": 108.52}, "sites": [["Co", "2a", 0, 0, 0], ["Co", "4i", 0.3229, 0, 0.6732], ["Co", "4i", 0.3311, 0, 0.1522], ["Rh", "2c", 0, 0, 0.5]], "relaxed_in": "r²SCAN", "before_relaxation": {"source": "a calculated one from the Alexandria database", "space_group": "Cm", "cell": {"a": 9.3, "b": 2.576, "c": 6, "beta": 104.78}, "sites": [["Co", "2a", 0, 0, 0], ["Co", "2a", 0.0541, 0, 0.5954], ["Co", "2a", 0.3395, 0, 0.6547], ["Co", "2a", 0.3933, 0, 0.2771], ["Co", "2a", 0.6694, 0, 0.3332], ["Rh", "2a", 0.7213, 0, 0.9341]]}}, "notes_on_the_results": {"notes": ["The crystal's relaxation began in space group Cm with 6 atoms in the primitive cell, and ended within 0.03 Å of the higher symmetry of space group C2/m.", "Another structure of this formula, one from Alexandria in space group Cm, lies 1 meV per atom above the crystal, which counts as a tie, and has nearly the same volume."]}, "run_times": {"relaxation_and_ground_state": ["The learned potential PET-OMat, first guess at the structure, which DFT may not use (6 atoms): 9 s on 4 vCPUs (Intel Xeon).", "r²SCAN single point, 19 runs (6 atoms): from 11 s (144 k-points, spin-polarised) to 54 s (480 k-points, spin-polarised, light settings) on 4 vCPUs, summing to 8.7 min.", "r²SCAN single point, 18 runs (spin-polarised): from 8 s (12 atoms, 240 k-points, light settings) to 29 s (12 atoms, 576 k-points) on 16 vCPUs (AMD EPYC), summing to 4.5 min.", "r²SCAN relaxation, 6 runs (spin-polarised): from 14 s (6 atoms, 540 k-points, 7 steps) to 53 s (12 atoms, 300 k-points, 12 steps) on 16 vCPUs (AMD EPYC), summing to 3.3 min.", "r²SCAN single point with band energies, 2 runs (6 atoms, 1,152 k-points, spin-polarised): 21 s (bands at 434 k-points) and 22 s (bands at 435 k-points) on 16 vCPUs (AMD EPYC).", "Together these used 2.9 vCPU-hours."]}}